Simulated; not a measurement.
{"formula": "Mg2Pt3Ga", "space_group": "R-3m", "property": "Bader charges", "method": {"name": "r²SCAN, with Bader's analysis of the density", "program": "our DFT code", "known_error": "In our tests on over 100 crystals, our DFT code's and VASP's mean charges of an element differed by 0.01 e in the median, and by about 0.3 e at most, in perchlorates, where our DFT code's match a calculation with all the electrons."}, "notes": ["A Bader charge is not an oxidation state: in a salt it's usually smaller, and in an alloy it also counts how the atoms share the space.", "Our own script averages the atoms' charges, and gives any maximum of the density on a bond between two like atoms of a non-metal or metalloid to those atoms.", "Electrons between the atoms, as in an electride, count as an atom's unless the density has a maximum there.", "The values leave out spin–orbit coupling."], "structure": {"cell": {"a": 5.443, "c": 11.642}, "sites": [["Mg", "6c", 0, 0, 0.3747], ["Pt", "9d", 0.5, 0, 0.5], ["Ga", "3a", 0, 0, 0]], "relaxed_in": "r²SCAN", "starting_structure": "a calculated one from the Alexandria database"}, "values": {"mean_charges_e": {"Mg": 1.63, "Pt": -1.29, "Ga": 0.62}, "mean_basin_volumes_Å3": {"Mg": 6.2, "Pt": 24.9, "Ga": 12.3}}, "ground_state": {"method": "r²SCAN", "program": "our DFT code", "energy_above_hull_meV_per_atom": 46, "magnetic_order": "none"}, "run_times": {"this_property": ["Our DFT code, r²SCAN single point with Bader charges (6 atoms, 10×10×10 k-mesh): 18 s on 4 vCPUs (AMD EPYC)."]}}